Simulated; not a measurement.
{"formula": "Sc5ZrIn3", "space_group": "P6_3/mcm", "property": "relaxed structure and formation energy", "method": {"name": "r²SCAN", "program": "dft", "known_error": "On alloys and other crystals with few anions or none in our tests, it missed measured formation enthalpies by 0.05 eV per atom and volumes by 1.5% on average. Its competing phases and elements may have used any of our builds. Put on one zero, their energies agreed within 0.13 meV per atom in nine of ten, but about one magnetic run in fifty ended in another state."}, "notes": ["A learned potential took the relaxation's first steps, and DFT finished it. No distortion of lower symmetry was looked for, except any that an order of spins or orbitals brings, so the crystal may be unstable against one.", "The hull is built from a list of measured and predicted phases of these elements, in the same method. Most of those were relaxed by a learned potential and then loosely by DFT, which in a few left the potential's cell as it was.", "In our tests the cohesive energies of 22 transition metals missed by 0.4 eV per atom on average, and a compound carries its elements' errors in proportion.", "The states at the Fermi level are averaged over about 0.1 eV.", "A label such as Sc1 counts that element's sites, in the structure's order.", "The formation energy is relative to hcp Sc (ferromagnetic in r²SCAN, unlike the real metal; the moments lower that metal by about 40 meV per Sc atom), ω-Zr (lower in r²SCAN than its usual form) and tetragonal In.", "Our list of phases has no other structure of this formula, so none was compared.", "r²SCAN can give a metal moments that are too large, or that the real one lacks, and can choose the wrong order."], "structure": {"cell": {"a": 8.717, "c": 6.265}, "sites": [["Sc", "4d", "1/3", "2/3", 0], ["Sc", "6g", 0.323, 0, 0.25], ["Zr", "2b", 0, 0, 0], ["In", "6g", 0.6588, 0, 0.25]], "relaxed_in": "r²SCAN", "before_relaxation": {"source": "a calculated one from the Alexandria database", "space_group": "P6_3/mcm", "cell": {"a": 8.74, "c": 6.242}, "sites": [["Sc", "4d", "1/3", "2/3", 0], ["Sc", "6g", 0.3246, 0, 0.25], ["Zr", "2b", 0, 0, 0], ["In", "6g", 0.6594, 0, 0.25]]}}, "values": {"formation_energy_eV_per_atom": -0.463, "energy_above_hull_meV_per_atom": 0, "cohesive_energy_eV_per_atom": 4.13, "band_gap_eV": 0.0, "states_at_fermi_level_per_eV_per_atom": 0.69, "unenhanced_sommerfeld_coefficient_mJ_per_K2_per_mol_of_atoms": 1.62, "density_g_per_cm3": 5.32, "volume_Å3_per_atom": 22.9, "magnetic_order": "ferrimagnetic", "kind_of_order_is_decided_in_this_method": true, "net_moment_μB_per_formula_unit": 1.57, "dimensions_of_bonding": 3, "is_polar": false, "nearest_neighbours_Å": {"Sc–In": 2.9, "Sc–Sc": 3.13, "Zr–Zr": 3.13}, "neighbours": {"Sc1": "8 Sc (2 at 3.13 and 6 at 3.34 Å) and 6 In at 3.27 Å", "Sc2": "5 In (2 at 2.90, 1 at 2.93 and 2 at 3.14 Å), 2 Zr at 3.22 Å and 4 Sc at 3.34 Å", "Zr": "2 Zr at 3.13 Å, 6 Sc at 3.22 Å and 6 In at 3.36 Å", "In": "9 Sc at 2.90 to 3.27 Å and 2 Zr at 3.36 Å"}, "lowest_mixture_of_other_formulas": [{"formula": "Sc2In", "space_group": "P6_3/mmc", "share_of_atoms": 0.778, "formation_energy_eV_per_atom": -0.477, "structure_is_from": "the Materials Project"}, {"formula": "Zr3In", "space_group": "Pm-3m", "share_of_atoms": 0.148, "formation_energy_eV_per_atom": -0.298, "structure_is_from": "the Materials Project"}, {"formula": "ScIn", "space_group": "P4/mmm", "share_of_atoms": 0.074, "formation_energy_eV_per_atom": -0.556, "structure_is_from": "the Materials Project"}], "energy_above_that_mixture_meV_per_atom": -7}, "notes_on_the_results": {"notes": ["The relaxed crystal is itself among the listed phases, one from Alexandria."]}, "run_times": {"relaxation_and_ground_state": ["The learned potential PET-MAD, first guess at the structure, which DFT may not use (18 atoms): 16 s on 4 vCPUs (AMD EPYC).", "r²SCAN single point, 2 runs (18 atoms): 19 s (175 k-points, light settings) and 42 s (36 k-points, spin-polarised) on 4 vCPUs (AMD EPYC).", "r²SCAN single point, 47 runs (18 atoms, spin-polarised): from 13 s to 81 s (both of those: 175 k-points, light settings) on 16 vCPUs (AMD EPYC), summing to 28 min.", "r²SCAN relaxation, 4 runs (18 atoms, 150 k-points, spin-polarised, 5 steps): 24 to 45 s each on 16 vCPUs (AMD EPYC), summing to 2.3 min.", "r²SCAN single point, 4 runs (18 atoms, 175 k-points, spin-polarised, light settings): 48 s to 4.0 min each on 16 vCPUs (AMD EPYC), summing to 8.1 min.", "r²SCAN single point with band energies (18 atoms, 288 k-points, bands at 90 k-points, spin-polarised): 50 s on 16 vCPUs (AMD EPYC).", "Together these used 11 vCPU-hours."]}}